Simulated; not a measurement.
{"material": "amorphous Si₀.₉Ge₀.₁O₂ on Si", "family": "amorphous insulators on silicon, germanium and other cubic channels", "design": {"channel": "Si", "host": "Si", "guest": "Ge", "share": 0.1, "nitrogen": 0}, "what": "one cell of amorphous Si₀.₉Ge₀.₁O₂", "formula": "Ge4O78Si35", "method": "Quenched from the melt with the learned potential PET-MAD, which also gave the vibrations, and relaxed with its cell in r²SCAN (our DFT code). The gap with vibrations is from one snapshot, so its difference from the gap at rest is noisy. A gap is at Γ. It passes over one filled level for every 20 anions, and up to as many empty ones that are spread over fewer than ten atoms. The optical permittivity is from r²SCAN in VASP.", "check_against_measurements": {"summary": "This method failed its check, against internal photoemission from one group on 12 channels and photoemission from seven groups on silicon. Between channels, a change in the insulator's conduction edge over the channel's valence edge was 0.68 eV off (root mean square), where 0.5 was allowed and predicting no change gives 0.70. A change of insulator was 0.69 eV off for electrons, against 0.64, and 0.87 for holes, against 0.92. Without silica, both were about twice as far off as predicting no change. Against internal photoemission, the conduction edges of insulators other than silica lay 0.5 eV too low on silicon, on average, and 0.5 eV too high on germanium. Barriers for holes were 0.7 eV too high on average, and Al₂O₃'s and HfO₂'s on silicon 0.9 to 2.3 eV too high. Nine of the alloy channels weren't compared, SiGe among them. The channel's gap, which the barrier for electrons subtracts, is unchecked, as are the density, the permittivity and the bonds.", "properties": {}}, "caveats": ["By our own rule, a cell is partly crystallised if its cations' strongest Bragg peak is over half a perfect crystal's. Glassy ones have 0.15 to 0.4 of it, and some lie between.", "The hybrid's gaps of these glasses can miss those of real films by about 2 eV either way. Silica's is 9.9 eV against a measured 8.9 (Afanas'ev and Stesmans, 2000)."], "quench_ps": 13.8, "partly_crystallised": false, "density_g_cm3": 2.525, "optical_permittivity_zz": 2.239, "gap_ev": {"r2scan": 5.64, "hse06": 6.862, "dielectric_dependent_pbe0": 9.797, "dielectric_dependent_pbe0_with_vibrations": 9.181}, "cations": {"Ge": {"anions_around": 4.0, "median_bond_angstrom": 1.745}, "Si": {"anions_around": 4.0, "median_bond_angstrom": 1.623}}, "largest_force_left_ev_angstrom": 0.022, "structure_from_learned_potential": {"lattice_angstrom": [[11.812, 0.0, 0.0], [0.0, 11.812, 0.0], [0.0, 0.0, 11.812]], "sites_fractional": [["O", 0.3698, 0.43, 0.3583], ["O", 0.2294, 0.7351, 0.8863], ["O", 0.7908, 0.4494, 0.86], ["O", 0.1605, 0.4395, 0.4173], ["Si", 0.1277, 0.573, 0.4273], ["O", 0.5754, 0.1116, 0.7278], ["O", 0.2252, 0.1536, 0.7925], ["Si", 0.1399, 0.175, 0.4679], ["Si", 0.9933, 0.2577, 0.013], ["Si", 0.3483, 0.5863, 0.5635], ["O", 0.1405, 0.8667, 0.6652], ["Si", 0.7652, 0.6755, 0.6291], ["Si", 0.1228, 0.9047, 0.1595], ["O", 0.5913, 0.5307, 0.7996], ["Si", 0.9077, 0.8061, 0.4607], ["O", 0.4387, 0.6468, 0.475], ["Si", 0.8803, 0.4986, 0.4843], ["Si", 0.6552, 0.6528, 0.0882], ["Si", 0.4083, 0.5741, 0.0505], ["Si", 0.8371, 0.6113, 0.2766], ["O", 0.786, 0.5577, 0.564], ["O", 0.8733, 0.1759, 0.6295], ["O", 0.0863, 0.1637, 0.9749], ["O", 0.6371, 0.7238, 0.6084], ["Si", 0.1392, 0.9083, 0.5348], ["Si", 0.1128, 0.106, 0.8547], ["O", 0.5387, 0.583, 0.0888], ["O", 0.5699, 0.9747, 0.2096], ["O", 0.3874, 0.8306, 0.308], ["O", 0.3804, 0.0951, 0.1207], ["O", 0.3987, 0.5381, 0.9162], ["Ge", 0.077, 0.4192, 0.8271], ["O", 0.2615, 0.2462, 0.4638], ["O", 0.1303, 0.6326, 0.3], ["O", 0.1139, 0.9702, 0.859], ["O", 0.871, 0.7199, 0.3579], ["Si", 0.4694, 0.5955, 0.8108], ["Si", 0.4099, 0.1833, 0.0204], ["O", 0.9003, 0.0801, 0.2761], ["O", 0.6757, 0.9353, 0.6487], ["O", 0.603, 0.7681, 0.316], ["O", 0.8533, 0.9296, 0.4388], ["O", 0.0423, 0.8323, 0.4717], ["O", 0.2166, 0.8795, 0.0628], ["O", 0.2999, 0.0484, 0.3236], ["Si", 0.4956, 0.8509, 0.8445], ["O", 0.7196, 0.6259, 0.9716], ["O", 0.7821, 0.0617, 0.7992], ["O", 0.1285, 0.0459, 0.5173], ["O", 0.6082, 0.929, 0.8629], ["O", 0.305, 0.2536, 0.9672], ["O", 0.0804, 0.034, 0.1601], ["Si", 0.293, 0.2684, 0.8303], ["Si", 0.0527, 0.8853, 0.769], ["O", 0.6377, 0.2724, 0.8609], ["O", 0.2628, 0.8841, 0.4803], ["O", 0.0213, 0.7727, 0.8419], ["O", 0.1761, 0.8775, 0.281], ["O", 0.2162, 0.3763, 0.7976], ["O", 0.4206, 0.2757, 0.7759], ["O", 0.5123, 0.7163, 0.8628], ["Ge", 0.4828, 0.7684, 0.4018], ["Si", 0.8971, 0.0802, 0.7268], ["O", 0.0891, 0.1758, 0.3403], ["Ge", 0.7505, 0.3302, 0.9362], ["O", 0.7704, 0.9, 0.2362], ["O", 0.89, 0.3693, 0.5242], ["O", 0.6989, 0.069, 0.3638], ["O", 0.0829, 0.5655, 0.8217], ["O", 0.3951, 0.6078, 0.694], ["O", 0.4899, 0.1488, 0.3181], ["O", 0.0009, 0.5693, 0.4839], ["O", 0.9836, 0.3684, 0.7241], ["O", 0.725, 0.6197, 0.2009], ["Si", 0.1048, 0.6763, 0.8989], ["Si", 0.661, 0.0098, 0.7628], ["Si", 0.2813, 0.3831, 0.452], ["Si", 0.6409, 0.8568, 0.2154], ["O", 0.3504, 0.6985, 0.0664], ["O", 0.3913, 0.882, 0.9279], ["Si", 0.5756, 0.8476, 0.6151], ["Si", 0.7171, 0.5656, 0.8489], ["O", 0.4972, 0.2818, 0.0571], ["Si", 0.2868, 0.9128, 0.3487], ["O", 0.8594, 0.7619, 0.5809], ["Si", 0.3702, 0.1404, 0.2513], ["O", 0.3349, 0.448, 0.5618], ["O", 0.3561, 0.478, 0.1352], ["O", 0.0016, 0.1444, 0.7861], ["Si", 0.5289, 0.2007, 0.8196], ["Si", 0.6038, 0.3077, 0.139], ["O", 0.7001, 0.3745, 0.0693], ["Si", 0.4009, 0.3907, 0.2328], ["O", 0.0367, 0.3797, 0.9649], ["O", 0.6565, 0.1881, 0.1817], ["O", 0.8649, 0.2404, 0.9626], ["O", 0.9925, 0.2413, 0.1496], ["O", 0.5396, 0.3806, 0.2355], ["O", 0.5172, 0.8762, 0.4963], ["O", 0.222, 0.6287, 0.5157], ["Si", 0.0172, 0.1335, 0.2319], ["O", 0.9454, 0.9513, 0.7092], ["O", 0.476, 0.12, 0.9191], ["O", 0.4741, 0.8594, 0.7082], ["Si", 0.2981, 0.7994, 0.9874], ["O", 0.0219, 0.8113, 0.1545], ["Si", 0.6047, 0.0947, 0.2689], ["Ge", 0.0562, 0.6672, 0.1721], ["O", 0.0709, 0.2499, 0.5576], ["O", 0.7791, 0.6522, 0.7629], ["O", 0.33, 0.2701, 0.2274], ["Si", 0.8092, 0.9949, 0.3288], ["O", 0.8294, 0.501, 0.3571], ["O", 0.0995, 0.6376, 0.0323], ["O", 0.9347, 0.5889, 0.1835], ["O", 0.6315, 0.7885, 0.0973], ["Si", 0.9543, 0.2893, 0.6142]]}, "structure_after_r2scan": {"lattice_angstrom": [[11.963, -0.315, -0.163], [-0.315, 11.785, 0.321], [-0.163, 0.321, 11.78]], "sites_fractional": [["O", 0.3782, 0.4278, 0.3648], ["O", 0.2197, 0.7403, 0.8917], ["O", 0.7888, 0.4604, 0.8657], ["O", 0.1666, 0.4412, 0.4141], ["Si", 0.1281, 0.5701, 0.4261], ["O", 0.5734, 0.1169, 0.734], ["O", 0.221, 0.1476, 0.7943], ["Si", 0.1371, 0.1761, 0.4687], ["Si", 0.9948, 0.2561, 0.0068], ["Si", 0.3459, 0.5876, 0.5682], ["O", 0.1277, 0.868, 0.6754], ["Si", 0.7694, 0.6771, 0.6283], ["Si", 0.1345, 0.9036, 0.1562], ["O", 0.5863, 0.5337, 0.8085], ["Si", 0.9123, 0.81, 0.4583], ["O", 0.4379, 0.6513, 0.4821], ["Si", 0.8753, 0.5008, 0.4879], ["Si", 0.6525, 0.6619, 0.0843], ["Si", 0.4069, 0.574, 0.0528], ["Si", 0.8343, 0.6205, 0.2774], ["O", 0.7915, 0.5584, 0.5722], ["O", 0.8676, 0.1686, 0.6214], ["O", 0.0739, 0.1591, 0.9662], ["O", 0.6479, 0.7321, 0.6009], ["Si", 0.1383, 0.9113, 0.5441], ["Si", 0.1056, 0.1007, 0.8528], ["O", 0.5379, 0.5851, 0.0882], ["O", 0.5703, 0.9747, 0.2035], ["O", 0.3793, 0.8351, 0.3193], ["O", 0.3826, 0.0967, 0.1297], ["O", 0.3929, 0.5345, 0.9214], ["Ge", 0.0861, 0.416, 0.8152], ["O", 0.2582, 0.2491, 0.4739], ["O", 0.1297, 0.6326, 0.2972], ["O", 0.0981, 0.9639, 0.8674], ["O", 0.8773, 0.7264, 0.3559], ["Si", 0.4666, 0.5936, 0.8169], ["Si", 0.4112, 0.1848, 0.0237], ["O", 0.9099, 0.0696, 0.2592], ["O", 0.676, 0.9492, 0.6499], ["O", 0.5888, 0.7639, 0.3063], ["O", 0.8558, 0.9301, 0.4343], ["O", 0.0447, 0.8394, 0.4711], ["O", 0.2324, 0.8818, 0.0671], ["O", 0.2995, 0.0474, 0.3344], ["Si", 0.4948, 0.8477, 0.8391], ["O", 0.7178, 0.6351, 0.9725], ["O", 0.7828, 0.0648, 0.803], ["O", 0.1311, 0.0488, 0.5289], ["O", 0.6056, 0.9297, 0.8624], ["O", 0.3042, 0.2451, 0.9656], ["O", 0.0949, 0.0327, 0.1569], ["Si", 0.2931, 0.2634, 0.8278], ["Si", 0.0389, 0.8793, 0.7753], ["O", 0.6387, 0.2753, 0.8649], ["O", 0.2582, 0.8849, 0.4935], ["O", 0.0111, 0.7588, 0.8445], ["O", 0.1757, 0.873, 0.2843], ["O", 0.2207, 0.3717, 0.7901], ["O", 0.42, 0.2716, 0.7766], ["O", 0.5107, 0.7144, 0.8678], ["Ge", 0.483, 0.7732, 0.4022], ["Si", 0.8919, 0.0735, 0.7236], ["O", 0.0971, 0.167, 0.3371], ["Ge", 0.7505, 0.3354, 0.9423], ["O", 0.7649, 0.8975, 0.2326], ["O", 0.8787, 0.3685, 0.524], ["O", 0.7104, 0.0681, 0.3523], ["O", 0.0947, 0.5634, 0.815], ["O", 0.3918, 0.6073, 0.6993], ["O", 0.4985, 0.1347, 0.3243], ["O", 0.0031, 0.5616, 0.481], ["O", 0.9909, 0.3635, 0.7128], ["O", 0.7243, 0.6365, 0.1997], ["Si", 0.1005, 0.6682, 0.8992], ["Si", 0.6595, 0.017, 0.7643], ["Si", 0.2836, 0.386, 0.4555], ["Si", 0.6351, 0.8571, 0.2075], ["O", 0.3514, 0.6962, 0.065], ["O", 0.3915, 0.8791, 0.9152], ["Si", 0.5853, 0.8513, 0.6112], ["Si", 0.7137, 0.5718, 0.8542], ["O", 0.4928, 0.2928, 0.0552], ["Si", 0.2821, 0.9108, 0.36], ["O", 0.8691, 0.7615, 0.5806], ["Si", 0.3769, 0.136, 0.26], ["O", 0.3344, 0.4493, 0.5663], ["O", 0.3567, 0.476, 0.1425], ["O", 0.0034, 0.1392, 0.7712], ["Si", 0.5287, 0.2012, 0.8242], ["Si", 0.6005, 0.3155, 0.1384], ["O", 0.7, 0.3834, 0.0695], ["Si", 0.4066, 0.3894, 0.2411], ["O", 0.0453, 0.3767, 0.9535], ["O", 0.6492, 0.1933, 0.1763], ["O", 0.8618, 0.2467, 0.9674], ["O", 0.0083, 0.2388, 0.1434], ["O", 0.5431, 0.3808, 0.2377], ["O", 0.5312, 0.882, 0.488], ["O", 0.2215, 0.6268, 0.5169], ["Si", 0.0301, 0.1262, 0.2248], ["O", 0.931, 0.943, 0.7162], ["O", 0.4779, 0.1214, 0.9301], ["O", 0.4825, 0.8515, 0.7], ["Si", 0.2989, 0.8008, 0.9873], ["O", 0.033, 0.8088, 0.1383], ["Si", 0.6072, 0.0917, 0.2655], ["Ge", 0.0544, 0.6634, 0.1676], ["O", 0.0582, 0.25, 0.54], ["O", 0.7761, 0.6594, 0.7642], ["O", 0.339, 0.265, 0.2396], ["Si", 0.8125, 0.9927, 0.3189], ["O", 0.8155, 0.5109, 0.3634], ["O", 0.0908, 0.622, 0.0325], ["O", 0.9274, 0.5926, 0.1881], ["O", 0.625, 0.7957, 0.088], ["Si", 0.9509, 0.2848, 0.6058]]}, "run_times": ["r²SCAN and HSE06 on the channel's crystal in our DFT code (8 atoms): 26 s on 16 vCPUs (Intel Xeon).", "melt, quench and vibrations of the glass with PET-MAD, 6 runs (117 atoms): 914 to 1,904 s each on 4 vCPUs (AMD EPYC, Intel Xeon).", "r²SCAN relaxation of the glass in our DFT code, 6 runs (117 atoms): 102 to 720 s each on 16 vCPUs (AMD EPYC, Intel Xeon).", "levels of the glass in our DFT code, once with HSE06 and twice with dielectric-dependent PBE0, 6 runs (117 atoms): 226 to 558 s each on 16 vCPUs (AMD EPYC, Intel Xeon).", "melt and quench of the insulator on the channel with PET-MAD, 10 runs (230 atoms): 551 to 1,317 s each on 16 vCPUs (AMD EPYC, Intel Xeon).", "r²SCAN relaxation of the stack in our DFT code, 10 runs (230 atoms): 90 to 195 s each on 16 vCPUs (AMD EPYC, Intel Xeon)."]}